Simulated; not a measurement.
{"formula": "Re2P", "space_group": "Pnma", "property": "the elastic constants, and the bulk, shear and Young's moduli", "method": {"name": "small strains, starting from the crystal as relaxed in vdW-DF2", "program": "VASP 6.6.1", "run_in": "vdW-DF2", "as_run": ["VASP strained the relaxed crystal, in vdW-DF2."], "in_general": "The cell is strained slightly along each independent direction, its atoms are relaxed, and the elastic constants are read from the stresses, in the ground state's own method and magnetic order. The moduli are Hill's means for a dense polycrystal at 0 K. They say how a perfect crystal gives at first, and nothing of when it yields or breaks. Our DFT code, VASP or ABINIT gives the forces and stresses, and our own scripts fit the constants to them. Outside our DFT code they also relax the atoms, and they correct VASP's stress for its cutoff."}, "notes": ["VASP strained the relaxed crystal, in vdW-DF2."], "values": {"bulk_modulus_in_GPa": 229, "shear_modulus_in_GPa": 146, "Young's_modulus_in_GPa": 362}, "structure": {"cell": {"a": 5.663, "b": 3.045, "c": 10.41}, "sites": [["Re", "4c", 0.15, 0.25, 0.2116], ["Re", "4c", 0.173, 0.25, 0.9347], ["P", "4c", 0.0981, 0.25, 0.6039]], "relaxed_in": "vdW-DF2", "starting_structure": "a measured one from the Crystallography Open Database"}, "notes_on_the_results": {"notes": ["Elastic constants in GPa (atoms relaxed under strains of about 2%, x along a and y in the plane of a and b): C₁₁ = 503, C₁₂ = 155, C₁₃ = 138, C₂₂ = 393, C₂₃ = 110, C₃₃ = 385, C₄₄ = 155, C₅₅ = 143, C₆₆ = 144.", "A polycrystal, by Hill's mean: bulk modulus 229 GPa, shear modulus 146 GPa, Young's modulus 362 GPa, Poisson's ratio 0.24."]}, "run_times": {"this_calculation": ["The learned potential PET-OMat, finite-difference Hessian to precondition DFT's relaxation, 6 runs (12 atoms): 12 s each on 4 vCPUs (AMD EPYC), summing to 72 s.", "VASP, vdW-DF2 relaxation in a fixed cell for the elastic constants, 6 runs (12 atoms, 1,140 k-points): from 31 min (4 steps) to 50 min (5 steps) on 16 vCPUs, summing to 3.8 h.", "Together these used 61 vCPU-hours."]}}